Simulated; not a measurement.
{"formula": "KCoMnCl6", "space_group": "P1", "property": "effective masses", "method": {"name": "r²SCAN+U+rVV10 without spin–orbit coupling or phonons, as the bare bands' conductivity masses, averaged over each edge's carriers at 300 K", "program": "The DFT code and BoltzTraP2 26.3.1"}, "notes": ["A carrier's mass is the harmonic mean over directions.", "The distance to the next band is the least at one k-point, among the states within 0.1 eV of the edge.", "The moments are held in their order, which a real crystal may have lost at 300 K. Another order, even of nearly the same energy, can halve or double a heavy mass.", "Values are capped at 50 mₑ. A heavier mass is only rough, and the interpolation's noise can make it far too light.", "These masses can depend strongly on the U, and with the same U two codes differed by a quarter in one of our tests. Real carriers in such a crystal may hop as small polarons, which are left out.", "The remaining notes are on the crystal's structure and ground state.", "In our tests on five chlorides and bromides, the gap in r²SCAN with a U was up to 1.5 eV too narrow.", "r²SCAN+U+rVV10 can choose the wrong magnetic order, or give one to a crystal that really has none."], "caution": "Some of these results are doubtful; see the notes after them.", "values": {"electron_mass_mₑ": 12, "electron_masses_by_direction_mₑ": {"along [1−10]": 4.8, "at 20° from [111]": 28, "at 22° from [110]": "over 50"}, "electron_density_of_states_mass_mₑ": 9.4, "effective_density_of_conduction_states_at_300_K_per_cm3": 7.3e+20, "distance_to_the_next_conduction_band_of_its_spin_eV": 2.25, "hole_mass_mₑ": 6.5, "hole_masses_by_direction_mₑ": {"at 15° from [110]": 2.5, "at 15° from the normal to the ab plane": 20, "along [1−10]": "over 50"}, "hole_density_of_states_mass_mₑ": 6.8, "effective_density_of_valence_states_at_300_K_per_cm3": 4.4e+20, "distance_to_the_next_valence_band_of_its_spin_eV": 0.23}, "structure": {"cell": {"a": 6.194, "b": 6.185, "c": 6.812, "alpha": 91.07, "beta": 91.62, "gamma": 117.1}, "sites": [["K", "1a", 0, 0, 0], ["Co", "1a", 0.3315, 0.6777, 0.4976], ["Mn", "1a", 0.6732, 0.3295, 0.5011], ["Cl", "1a", 0.0057, 0.622, 0.2807], ["Cl", "1a", 0.3719, 0.9932, 0.7179], ["Cl", "1a", 0.3811, 0.3603, 0.3001], ["Cl", "1a", 0.6389, 0.6195, 0.7009], ["Cl", "1a", 0.6432, -0.0007, 0.3094], ["Cl", "1a", 1.0012, 0.3638, 0.6939]], "relaxed_in": "r²SCAN+U+rVV10 (U = 2.3 eV on Co and 1.7 eV on Mn)", "starting_structure": "a calculated one from the Alexandria database"}, "ground_state": {"method": "r²SCAN+U+rVV10", "program": "dft", "energy_above_hull_meV_per_atom": 42, "magnetic_order": "antiferromagnetic"}, "notes_on_the_results": {"notes": ["Electrons: 4.79 mₑ along [1−10], 28.0 at 20° from [111] and 93 at 22° from [110], with a harmonic mean of 11.8. Their density-of-states mass, with all bands and valleys, is 9.45 mₑ. At the edge's own wavevector, the next band of its spin lies 2.37 eV higher. Among the states within 0.1 eV of the edge, that vertical distance falls to about 2.25 eV.", "Holes: 2.48 mₑ at 15° from [110], 19.8 at 15° from the normal to the ab plane and 93 along [1−10], with a harmonic mean of 6.46. Their density-of-states mass, with all bands and valleys, is 6.80 mₑ. At the edge's own wavevector, the next band of its spin lies 0.41 eV lower. Among the states within 0.1 eV of the edge, that vertical distance falls to about 0.23 eV.", "The gap of these bands, 0.73 eV, is well under HSE06's, 1.78, but HSE06 can overstate the gaps of such compounds, so either may be the nearer.", "The magnetic cell is twice as large as the crystal's primitive cell. That folds the bands, so the next band can be the same one, brought from another wavevector.", "The remaining notes are on the crystal's structure and ground state.", "The crystal's structure is within 0.1 Å of space group C2."], "on_the_method": {"known_error": "We have no test on magnets or on bands as narrow as its electrons' and holes', whose masses depend strongly on the functional and the U, and whose real carriers often hop as small polarons."}}, "run_times": {"this_property": ["r²SCAN+U+rVV10 single point with band energies, 4 runs (18 atoms, 90 k-points, spin-polarised): from 83 s (bands at 58 k-points) to 3.9 min (bands at 320 k-points) on 16 vCPUs (Intel Xeon), summing to 10 min.", "BoltzTraP2, band interpolation and Boltzmann transport (18 atoms, 10 bands, 320 irreducible k-points): 3 s on 4 vCPUs (Intel Xeon).", "Together these used 2.8 vCPU-hours."]}}